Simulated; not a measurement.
{"formula": "BaMg2Ag2In2", "space_group": "R-3m", "property": "orbital make-up of the electronic states", "method": {"name": "r²SCAN, with Löwdin's projections of the states", "program": "our DFT code", "known_error": "In our tests on 61 crystals, our DFT code and VASP agreed within 0.05 eV on a centre and 1 point on a share nine times in ten, but another choice of orbitals often changes a share by 10 to 60% of itself, and typically moves a centre by 0.1 eV, or by 0.3 for an early metal's d and 0.7 for a metal's p."}, "notes": ["Our DFT code projects the states on free atoms' orbitals, made orthogonal by Löwdin's method, and our own script averages over energy, so counts and shares are approximate.", "A shell's centre is the mean energy of the middle 80% of its filled states, over all its element's atoms, and its marks are the means around their 10% and 90% points. Its count includes its share of the bonds, so a formally empty shell has one too.", "Energies are from the Fermi level, and states are counted down to −12 eV, or −17 for Ba 5p, In 5s and In 5p. A shell may have gaps between its marks, so its centre is a mean and needn't be a level. Weight in a distant band can pull a mark far out, and the centre too.", "Densities of states are of both spins, and are converged to about 5%, except beside narrow peaks and in dips. Those at the Fermi level are averaged over about 0.1 eV, so beside a steep edge they take in its tail.", "The rest of the states lies in shells that aren't named, such as most elements' outer s, or in no orbital, as between the atoms. Most metals' empty p shells aren't projected on, so their neighbours' counts and shares take in part of that weight.", "The empty d shell of Ba is projected on for the shares, and not for the counts.", "The d shell of Ba is wide enough to take in part of the neighbours' states, so its weight at the Fermi level can be too high.", "These states are calculated without spin–orbit coupling, which would split Ba 5p and In 5p."], "structure": {"cell": {"a": 4.722, "c": 28.4}, "sites": [["Ba", "3a", 0, 0, 0], ["Mg", "6c", 0, 0, 0.1407], ["Ag", "6c", 0, 0, 0.448], ["In", "6c", 0, 0, 0.2496]], "relaxed_in": "r²SCAN", "starting_structure": "a calculated one from the Alexandria database"}, "values": {"filled_shells": {"Ba 5p": {"electrons_per_atom": 6.0, "centre_eV": -13.95, "lower_mark_eV": -14.2, "upper_mark_eV": -13.9}, "Ag 4d": {"electrons_per_atom": 9.8, "centre_eV": -5.09, "lower_mark_eV": -5.6, "upper_mark_eV": -4.4}, "In 5s": {"electrons_per_atom": 1.6, "centre_eV": -5.27, "lower_mark_eV": -7.2, "upper_mark_eV": -2.0}, "In 5p": {"electrons_per_atom": 3.1, "centre_eV": -1.68, "lower_mark_eV": -5.2, "upper_mark_eV": -0.3}}, "states_at_the_fermi_level_per_eV_per_atom": 0.35, "mean_states_per_eV_per_atom_in_ranges_from_the_fermi_level": {"−1.5 to 0 eV": 0.49, "−0.3 to 0 eV": 0.45, "0 to 0.3 eV": 0.38, "0 to 1.5 eV": 0.34}, "shares_at_the_fermi_level_percent": {"In 5p": 60, "Ba 5d": 15, "Ag 4d": 3, "In 5s": 3, "the rest": 19}, "states_at_the_fermi_level_per_eV_per_atom_of_its_element": {"Ba 5d": 0.38, "Ag 4d": 0.042, "In 5s": 0.032, "In 5p": 0.74}}, "ground_state": {"method": "r²SCAN", "program": "our DFT code", "energy_above_hull_meV_per_atom": 94, "magnetic_order": "none"}, "notes_on_the_results": {"notes": ["Within 1.5 eV of the Fermi level the density of states, per eV and atom and averaged over about 0.1 eV, is highest (0.64) at −0.70 eV. It stays above half of that from −1.73 to +0.88 eV, which reaches beyond those 1.5 eV. Within 1.5 eV of the Fermi level it is lowest (0.28) at +1.10 eV."]}, "run_times": {"this_property": ["Our DFT code, r²SCAN single point with density of states, 2 runs (7 atoms, 9×9×9 k-mesh, 16×16×16 k-mesh for the density of states): 16 to 33 s each on 16 vCPUs.", "Of these, the runs added for the analysis of the shells (methods run: r²SCAN) used 8.8 vCPU-minutes.", "Of these, the runs added for the analysis of the Fermi level (methods run: r²SCAN) used 4.3 vCPU-minutes.", "A calculation may also rest on runs that weren't added for it."]}}